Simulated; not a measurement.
{"formula": "LiH2PO3", "space_group": "Pna2_1", "property": "surface energy and band edges", "of": {"face": "(2 1 0)", "termination": "LiH3O2, with O at 0.32 Å beneath it as cut"}, "method": {"name": "r²SCAN on a slab, with HSE06 for the band edges that are marked so", "program": "dft", "known_error": "In our tests on ten faces, ionisation energies were on average 0.4 eV off in HSE06 and 0.8 in r²SCAN, and up to 1.1 and 1.7 too low (MgO), and seven faces' affinities 0.3 and 0.4 eV off on average, and up to 0.9 and 1.2; the surface energy is untested."}, "notes": ["The band edges are the crystal's own, and leave out the face's states in the gap.", "The cut breaks 5.2 Li–O (1.92 to 1.93 Å) bonds per nm², besides 2.6 H···O (1.53 Å) hydrogen bonds, for the two new faces together.", "The slab is bare and stoichiometric. A learned potential (PET-OMat) chose its cut and starting positions, from which r²SCAN relaxed it, with its middle held. A reconstruction may have been missed.", "The remaining notes are on the crystal's structure and ground state.", "The gap in r²SCAN is typically 20 to 30% too narrow, by our tests."], "caution": "Some of these results are doubtful; see the notes after them.", "structure": {"cell": {"a": 11.033, "b": 5.048, "c": 5.154}, "sites": [["Li", "4a", 0.0796, 0.0141, 0], ["H", "4a", 0.1282, 0.5762, 0.396], ["H", "4a", 0.1599, 0.5013, 0.8632], ["P", "4a", 0.1537, 0.32, 0.4836], ["O", "4a", 0.0693, 0.1218, 0.3614], ["O", "4a", 0.1229, 0.3337, 0.7852], ["O", "4a", 0.2124, 0.771, 0.9414]], "relaxed_in": "r²SCAN", "starting_structure": "a calculated one from the Materials Project", "slab": {"atoms": 140, "thickness_A": 18.6, "surface_cell": {"a": 5.15, "b": 14.96, "gamma": 90.0}}}, "values": {"surface_energy_J_per_m2": 0.29, "ionisation_energy_eV": 7.78, "electron_affinity_eV": 0.01, "ionisation_energy_hse06_eV": 8.63, "electron_affinity_hse06_eV": -0.32, "filled_surface_states_above_valence_top_eV": 0.31, "tensile_surface_stress_averaged_over_directions_N_per_m": -0.1, "outer_atoms_move_out_from_slab_middle_A": {"H": {"least": -0.75, "greatest": 0.12}, "O": -0.18, "Li": -0.29}}, "ground_state": {"method": "r²SCAN", "program": "dft", "energy_above_hull_meV_per_atom": 2, "magnetic_order": "none"}, "notes_on_the_results": {"notes": ["Relaxing moves H atoms by up to 1.2 Å, so the values are of a face that has rearranged, and may no longer end as it was cut.", "The gap is wider than any in our tests, so the band edges may be off by more than in those."]}, "run_times": {"this_property": ["The learned potential PET-OMat, first guess at the structure, which DFT may not use (28 atoms): 12 s on 4 vCPUs (AMD EPYC).", "The learned potential PET-OMat, screening and relaxations of candidate slabs, 4 runs: from 87 s (at most 128 atoms, 1 face) to 13 min (at most 128 atoms, 12 faces) on 16 vCPUs (AMD EPYC), summing to 26 min.", "r²SCAN relaxation in a fixed cell, 6 runs (cell with vacuum): from 11 s (28 atoms, 16 k-points, 6 steps) to 61 s (140 atoms, 8 k-points, 7 steps) on 16 vCPUs (AMD EPYC), summing to 3.3 min.", "r²SCAN single point, 7 runs (cell with vacuum): from 10 s (84 atoms, 3 k-points) to 38 s (140 atoms, 8 k-points) on 16 vCPUs (AMD EPYC), summing to 2.7 min.", "r²SCAN single point, 5 runs (28 atoms): from 13 s (48 k-points) to 17 s (16 k-points, cell with vacuum) on 4 vCPUs (AMD EPYC), summing to 71 s.", "r²SCAN single point with band energies, 3 runs (cell with vacuum): from 38 s (56 atoms, 16 k-points, bands at 28 k-points) to 1.9 min (140 atoms, 8 k-points, bands at 18 k-points) on 16 vCPUs (AMD EPYC), summing to 3.8 min.", "r²SCAN single point with band energies, 2 runs (28 atoms, bands at 1 k-point): 7 s (18 k-points) and 9 s (24 k-points) on 4 vCPUs (AMD EPYC).", "HSE06 single point with band energies (28 atoms, 18 k-points, bands at 3 k-points): 16 s on 16 vCPUs (AMD EPYC).", "HSE06 single point, 3 runs (cell with vacuum): from 17 s (28 atoms, 9 k-points) to 93 s (84 atoms, 6 k-points) on 16 vCPUs (AMD EPYC), summing to 2.9 min.", "Together these used 10 vCPU-hours.", "These runs were for 3 cuts of its faces together."]}}